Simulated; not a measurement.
{"formula": "AgMgInF6", "space_group": "P4_2nm", "property": "point defect", "of": {"defect": "Yb on Ag's site"}, "method": {"name": "r²SCAN supercell at one k-point, searched from several starting structures in PBEsol, corrected for its size, and set against HSE06's band edges", "program": "VASP 6.6.1, with our DFT code for the band edges and the permittivity, and pydefect 0.10.1 for the correction", "known_error": "Levels of a 4f shell weren't checked against measurement, but in r²SCAN Eu's lay 1.1 and 2.9 eV nearer the valence band, in two crystals, than an empirical model of spectra puts them; formation energies were 0.5 eV off for Schottky and Frenkel pairs, nearly all in halides, and a like calculation of neutral oxygen vacancies was 0.8 eV off."}, "notes": ["Charges from +2 to −1 were calculated, in a supercell of 72 atoms whose images lie 10.1 Å apart. There, at one mean-value k-point, away from Γ, VASP relaxed 15 defect structures with PBEsol, and then, with r²SCAN, the best at each charge that the defect held. A relaxation stops, often at its first step in the second functional, once it is predicted to gain under 4 meV more in the first or 8 meV in the second, and that gain is counted. One that runs out of steps may have up to 50 meV left. The size correction (after Kumagai and Oba) uses a static permittivity of 5.4 to 6.4 by axis.", "Only the nearest neighbours are listed, so longer bonds may be left out.", "The remaining notes are on the crystal's structure and ground state.", "r²SCAN puts Cu's and Ag's filled d levels too high, so such a compound's gap is typically 1 to 2 eV too narrow, and can close."], "caution": "Some of these results are doubtful; see the notes after them.", "values": {"stable_charges": null, "transition_levels": null, "formation_energy_with_fermi_level_at_valence_band_top_eV": null, "formation_energy_with_fermi_level_in_mid_gap_eV": null}, "structure": {"cell": {"a": 5.036, "c": 9.84}, "sites": [["Ag", "2a", 0, 0, 0], ["Mg", "2a", 0, 0, 0.3309], ["In", "2a", 0, 0, 0.6697], ["F", "4c", 0.1721, 0.1721, 0.4954], ["F", "4c", 0.2102, 0.2102, 0.1954], ["F", "4c", 0.2222, 0.2222, 0.8083]], "relaxed_in": "r²SCAN", "starting_structure": "a calculated one from the Alexandria database"}, "ground_state": {"method": "r²SCAN", "program": "our DFT code", "energy_above_hull_meV_per_atom": 39, "magnetic_order": "none"}, "notes_on_the_results": {"notes": ["The band edges are HSE06's, by our DFT code, 3.6 eV apart. Aligned by the mean electrostatic potential, HSE06's valence-band top lies 1.09 eV below r²SCAN's, and its conduction-band bottom 0.49 eV above r²SCAN's, whose gap is 2.03 eV with the supercell's settings. Unless it is said below, a deep level stays put while those edges move, so its depth changes by that edge's shift.", "The defect's levels aren't settled, since at a charge of +2, +1, 0 and −1 a run didn't finish or didn't settle.", "The study goes on without counting those runs of the defect, so none of the numbers below is settled. That leaves no calculated state at a charge of +2 and 0, though one there may be stable. It may lie far lower, so any formation energy below may be far too high, and any charge beyond those that were calculated is a guess. As the Fermi level rises through the gap, the defect's charge goes from +1 to −1. (+1/−1) isn't settled: at a charge of 0, a state that holds its electron may be missing. Whatever that state's energy, the charges +1 and −1 cross 3.41 eV above the valence-band top and 0.19 eV below the conduction-band bottom, so the donor level is at least that deep. The charge of −1 may not be stable at all, since the state at a charge of 0 may lie lower.", "At a charge of +1, it has 6 F at 2.25 to 2.28 Å, where Ag had 6 F at 2.34 to 2.46 Å. At a charge of −1, it has 6 F at 2.25 to 2.29 Å, where Ag had 6 F at 2.34 to 2.46 Å.", "Formation energy, not settled: 2.92 eV with the Fermi level in mid-gap (1.12 eV at the valence-band top and 4.34 eV at the conduction-band bottom), under the conditions of growth that favour the defect most, with chemical potentials, counted from the elements at 0 K, of −9.56 eV for Yb and −0.12 eV for Ag, in equilibrium with solid InF₃ from the Materials Project, solid Ag₂InF₅ from Alexandria, solid Ag₂F from the Materials Project and solid YbF₃ from the Materials Project. These energies put the crystal 39 meV per atom above its competing phases of other formulas, so it is taken as level with them, which narrows the chemical potentials' range or fixes them.", "At a charge of +2, +1, 0 and −1 at least one starting structure didn't settle, or rearranged the whole cell, and is left out. Where Yb has a partly filled d or f shell, its levels are less sure, since r²SCAN misplaces such a shell. Spin–orbit coupling is left out, though it is strong in the f shell of Yb. Not every starting structure settled in the search for a distortion that traps an electron at a charge of +1, so a lower state at a charge of 0 may have been missed.", "These further numbers aren't settled. With a calculated band mass of 0.52 free-electron masses, a hydrogen-like model would bind the electron at a charge of 0 by roughly 0.19 eV."]}, "run_times": {"this_property": ["Our DFT code, r²SCAN single point (18 atoms, 75 k-points): 11 s on 4 vCPUs (AMD EPYC).", "Our DFT code, HSE06 single point with band energies (18 atoms, 75 k-points, bands at 1 k-point): 77 s on 16 vCPUs (AMD EPYC).", "Our DFT code, r²SCAN single point with band energies (18 atoms, 64 k-points, bands at 4 k-points): 13 s on 4 vCPUs (AMD EPYC).", "Our DFT code, r²SCAN DFPT Γ-point phonons, permittivity and Born charges with their ground state (18 atoms, 64 k-points, further k-points of its own for the field's response): 54 s on 16 vCPUs (AMD EPYC).", "pydefect, finite-size charge corrections, 6 runs: 2 to 3 s each on 4 vCPUs, summing to 14 s.", "Its runs, timed or not, include those on the perfect crystal, and any on an element, but not those behind its hull of competing phases."]}}